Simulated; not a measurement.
{"formula": "ZnGaSn2", "space_group": "R3m", "property": "electric field gradients and quadrupole couplings", "method": {"name": "r²SCAN", "program": "dft", "known_error": "In our tests on 74 crystals, 83 quadrupole couplings of various elements lay typically 10% from the measured ones, and within 25% four times in five, though small ones can be far off."}, "notes": ["The gradients are for atoms at rest. Vzz is the tensor's principal value of largest size. A coupling is the size of eQVzz/h, for the isotope's tabulated quadrupole moment Q (Stone, IAEA, INDC(NDS)-0833, 2021). A site's number counts its element's sites in the structure's order.", "Spin–orbit coupling is left out, which can move the gradients at and beside Sn. In our tests it moved some heavy elements' by next to nothing, and Bi's in Bi₂Se₃ by over half.", "The remaining notes are on the crystal's structure and ground state.", "r²SCAN puts grey tin, the reference for Sn, about 0.1 eV per atom too far below white tin, the metal (against the real difference in Mehl et al., arXiv:2010.07168). So a metal's formation energy can be about 0.1 eV too high for each Sn atom, as our fit to measured intermetallics also finds, with a wide scatter. That changes its energy above the hull only where elemental Sn is a competing phase."], "caution": "Some of these results are doubtful; see the notes after them.", "structure": {"cell": {"a": 4.297, "c": 17.61}, "sites": [["Zn", "3a", 0, 0, 0], ["Ga", "3a", 0, 0, 0.1593], ["Sn", "3a", 0, 0, 0.4105], ["Sn", "3a", 0, 0, 0.5852]], "relaxed_in": "r²SCAN", "starting_structure": "a calculated one from the Alexandria database"}, "values": {"sites": {"Zn": {"Vzz_1e21_V_per_m2": 0.17, "asymmetry": 0.0, "isotope": "67Zn", "quadrupole_coupling_size_MHz": 0.489, "highest_NQR_line_MHz": 0.147}, "Ga": {"Vzz_1e21_V_per_m2": 0.88, "asymmetry": 0.0, "Vzz_axis": "along c (towards a neighbouring Zn)", "isotope": "69Ga", "quadrupole_coupling_size_MHz": 3.65, "highest_NQR_line_MHz": 1.82}, "Sn1": {"Vzz_1e21_V_per_m2": 8.22, "asymmetry": 0.0}, "Sn2": {"Vzz_1e21_V_per_m2": 3.55, "asymmetry": 0.0}}}, "ground_state": {"method": "r²SCAN", "program": "dft", "energy_above_hull_meV_per_atom": 150, "magnetic_order": "none"}, "notes_on_the_results": {"notes": ["By Löwdin's projections, Ga's p orbital along the axis of Vzz holds 0.73 electrons, and the two across it 0.65 each on average. These counts move charge from anions to cations, so they compare only between sites with like neighbours, and to about 0.03 electron. In our tests an imbalance of under 0.2 electron followed the gradient poorly.", "At Zn, Sn1 and Sn2, a coarser mesh of k-points may change the gradient by up to a quarter, or by 0.04 × 10²¹ V/m² where it is small."]}, "run_times": {"this_property": ["r²SCAN single point with electric field gradients, 2 runs (4 atoms): 23 s (5,324 k-points) and 38 s (12,544 k-points) on 16 vCPUs (Intel Xeon).", "r²SCAN single point (4 atoms, 2,560 k-points): 55 s on 4 vCPUs (Intel Xeon).", "Together these used 20 vCPU-minutes."]}}